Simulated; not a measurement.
{"formula": "C8H13Cl2N5O4Zn", "space_group": "P-1", "property": "Bader charges", "method": {"name": "r²SCAN+rVV10, with Bader's analysis of the density", "program": "our DFT code", "known_error": "In our tests on over 100 crystals, our DFT code's and VASP's mean charges of an element differed by 0.01 e in the median, and by about 0.3 e at most, in perchlorates, where our DFT code's match a calculation with all the electrons."}, "notes": ["Sites are numbered by element in the order of the structure's list, and are given only where an element's atoms differ by 0.05 e or more.", "A Bader charge is not an oxidation state: in a salt it's usually smaller, and in an alloy it also counts how the atoms share the space.", "Our own script averages the atoms' charges, and gives any maximum of the density on a bond between two like atoms of a non-metal or metalloid to those atoms.", "The remaining notes are on the crystal's structure and ground state.", "In a crystal of molecules, the gap in r²SCAN+rVV10 was typically 35 to 45% narrower than by G₀W₀ in our tests."], "structure": {"cell": {"a": 7.65, "b": 8.447, "c": 10.747, "alpha": 99.43, "beta": 106.05, "gamma": 92.9}, "sites": [["Zn", "2i", 0.1613, 0.2021, 0.2148], ["C", "2i", 0.0018, 0.7948, 0.3495], ["C", "2i", 0.0956, 0.0806, 0.8181], ["C", "2i", 0.1021, 0.9439, 0.3718], ["C", "2i", 0.1628, 0.7289, 0.5373], ["C", "2i", 0.2328, 0.3665, 0.8543], ["C", "2i", 0.2476, 0.9915, 0.4884], ["C", "2i", 0.3293, 0.6277, 0.2175], ["C", "2i", 0.4775, 0.6875, 0.1645], ["O", "2i", 0.2296, 0.3594, 0.3843], ["O", "2i", 0.35, 0.12, 0.5235], ["O", "2i", 0.3776, 0.4139, 0.81], ["O", "2i", 0.3934, 0.6279, 0.3555], ["N", "2i", 0.0232, 0.6859, 0.4279], ["N", "2i", 0.0385, 0.0193, 0.2657], ["N", "2i", 0.1237, 0.2184, 0.7727], ["N", "2i", 0.2056, 0.6299, 0.6226], ["N", "2i", 0.2684, 0.8748, 0.5669], ["H", "2i", 0.129, 0.5214, 0.6045], ["H", "2i", 0.175, 0.0599, 0.9131], ["H", "2i", 0.1433, 0.4631, 0.8508], ["H", "2i", 0.2167, 0.703, 0.1952], ["H", "2i", 0.2783, 0.3417, 0.9545], ["H", "2i", 0.2765, 0.5037, 0.169], ["H", "2i", 0.2842, 0.3005, 0.454], ["H", "2i", 0.3063, 0.4605, 0.3932], ["H", "2i", 0.3138, 0.6586, 0.7043], ["H", "2i", 0.3761, 0.896, 0.6513], ["H", "2i", 0.4233, 0.6846, 0.0583], ["H", "2i", 0.4693, 0.7287, 0.3977], ["H", "2i", 0.4715, 0.1875, 0.7875], ["Cl", "2i", 0.0464, 0.7248, 0.9462], ["Cl", "2i", 0.4187, 0.1389, 0.1634]], "relaxed_in": "r²SCAN+rVV10", "starting_structure": "a measured one from the Crystallography Open Database"}, "values": {"mean_charges_e": {"Zn": 1.23, "C": 0.95, "O": -1.21, "N": -1.31, "H": 0.31, "Cl": -0.68}, "charges_of_unlike_sites_e": {"C1": 1.03, "C2": 1.1, "C3": 0.45, "C4": 1.72, "C5": 0.88, "C6": 1.42, "C7": 0.51, "C8": 0.47, "O1": -1.25, "O2": -1.27, "O3": -1.14, "O4": -1.19, "H1": 0.52, "H2": 0.18, "H3": 0.12, "H4": 0.04, "H5": 0.08, "H6": 0.04, "H7": 0.64, "H8": 0.66, "H9": 0.48, "H10": 0.49, "H11": 0.06, "H12": 0.63, "H13": 0.03}, "mean_basin_volumes_Å3": {"Zn": 11.6, "C": 6.8, "O": 16.0, "N": 13.9, "H": 4.4, "Cl": 34.9}}, "ground_state": {"method": "r²SCAN+rVV10", "program": "our DFT code", "energy_above_hull_meV_per_atom": 167, "magnetic_order": "none"}, "notes_on_the_results": {"notes": ["The remaining notes are on the crystal's structure and ground state.", "Its volume ends 5% smaller than in the measured structure from which it began. The calculation leaves out thermal and zero-point expansion."]}, "run_times": {"this_property": ["Our DFT code, r²SCAN+rVV10 single point with Bader charges (66 atoms, 72 k-points): 49 s on 16 vCPUs (Intel Xeon)."]}}